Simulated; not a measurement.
{"formula": "CrN", "space_group": "Fm-3m", "property": "lattice thermal conductivity", "of": {"temperature_K": 300}, "method": {"name": "the phonons' Boltzmann equation with three-phonon, four-phonon and isotope scattering but none by spins, and wave-like tunnelling between branches, on forces from r²SCAN", "program": "The DFT code, phono3py 4.13 and FourPhonon 1.3, with our own scripts for the force constants", "known_error": "Our test against measurement left out runs that failed such a check."}, "notes": ["Wavevectors q are in the reciprocal axes of the conventional cell.", "The remaining notes are on the crystal's structure and ground state.", "r²SCAN can choose the wrong magnetic order, or give one to a crystal that really has none."], "caution": "Some of these results are doubtful; see the notes after them.", "structure": {"cell": {"a": 4.142}, "sites": [["Cr", "4a", 0, 0, 0], ["N", "4b", 0.5, 0.5, 0.5]], "relaxed_in": "r²SCAN", "starting_structure": "a measured one from the Crystallography Open Database"}, "values": {"conductivity_W_per_m_K": null}, "ground_state": {"method": "r²SCAN", "program": "dft", "energy_above_hull_meV_per_atom": 0, "magnetic_order": "antiferromagnetic"}, "notes_on_the_results": {"notes": ["The conductivity isn't settled, since the fitted force constants miss the harmonic forces by 15.8%, where the limit is 15%. That is a failure of the fit, which in a magnet or a metal can come of the electrons changing their state as the atoms move.", "The fitted force constants miss the cubic forces by 25.5%, where the limit is 25%. That is a failure of the fit, which in a magnet or a metal can come of the electrons changing their state as the atoms move. The solution itself came to 103 W/(m K), as a mean over directions. That and the figures below may be far off, and count as no values. The force constants were fitted to the forces in 52 randomly displaced supercells, with Born charges found by perturbation theory with PBEsol+U, on the crystal as relaxed in that.", "The forces are those of its antiferromagnetic order at 0 K. Its spins then have less symmetry than the crystal, so the fit averages the force constants over their domains, and misses the harmonic forces by 15.8%. Heat that the spins carry is left out, and so is their scattering of phonons. In our test at 300 K, MnF₂, MnO and MnTe, and NiO and Fe₂O₃ with a U, came out at 0.7 to 1.4 times their measured conductivities, but Cr₂O₃ at 3.4 times.", "The heat capacity is 3.37 MJ/(m³ K). In displacements as large as classical thermal motion's, the cubic forces are 14% of the harmonic ones. The strongest bonds set that figure, which says little of a loosely held atom. Over all the modes, most of which carry little heat, the phonons' widths are on average 0.7% of their frequencies. Four-phonon collisions make 6% of the scattering of those that carry the heat.", "Half of the heat is carried by phonons below 123 cm⁻¹, and nine tenths below 334, in a spectrum that reaches 686. Half is carried by free paths of over 240 nm, in modes that hold 0.72% of the heat capacity. Half is carried by phonons that are faster than 5.2 km/s, and half by those that live longer than 50 ps. These medians follow whichever modes still carry the heat, so more scattering can raise them.", "By frequency, in steps of 50 cm⁻¹ from zero, the shares of the heat are 14, 29, 13, 14, 11, 6, 4, 1, 1 and 3%, with 4% above 500. By branch, counted from the lowest at each wavevector, they are 38, 23, 31, 3, 3 and 2%.", "These are the 8 modes with the largest shares of the heat on this mesh of 9,261 wavevectors, each with its number of equivalent wavevectors, its frequency, speed and lifetime, and their joint share: branch 3 at q = (1/21, 1/21, 1/21), ×8, 63 cm⁻¹, 9.3 km/s, 520 ps, 16.0%; branch 1 at q = (2/21, 2/21, 0), ×12, 57 cm⁻¹, 5.2 km/s, 550 ps, 6.2%; branch 2 at q = (2/21, 0, 0), ×6, 40 cm⁻¹, 5.2 km/s, 940 ps, 6.2%; branch 1 at q = (2/21, 0, 0), ×6, 40 cm⁻¹, 5.2 km/s, 940 ps, 6.2%; branch 1 at q = (4/21, 2/21, 0), ×24, 89 cm⁻¹, 5.0 km/s, 130 ps, 2.2%; branch 1 at q = (2/7, 4/21, 0), ×24, 140 cm⁻¹, 4.5 km/s, 110 ps, 1.4%; branch 1 at q = (1/7, 1/21, 1/21), ×24, 69 cm⁻¹, 5.4 km/s, 60 ps, 1.3%; branch 3 at q = (1/7, 1/7, 1/21), ×24, 155 cm⁻¹, 8.2 km/s, 28 ps, 1.2%. The modes nearest Γ also stand for the longer waves that the mesh misses, so their shares, and those of the lowest frequencies, depend on the mesh.", "It would be 7% higher without four-phonon scattering, 3% higher with one isotope of each element, and 5% lower by relaxation times, which treat every collision as resisting the flow. Tunnelling between modes gives under 0.5% of it. Our own correction for the longest sound waves, which phono3py's mesh samples poorly, gives 14% of the conductivity. In grains of 100 nm, whose walls scatter every phonon, it is 39.9 W/(m K), or 39% as much.", "A separate calculation of its harmonic spectrum, by frozen waves, found no imaginary mode at its own wavevectors.", "The remaining notes are on the crystal's structure and ground state.", "In its magnetic order, a distortion strains the crystal by up to 1.7% and shifts atoms by up to 0.08 Å, which is averaged out in the structure that is given.", "Calculated moments can open a gap as narrow as this crystal's in one that is really a metal, as r²SCAN's do in TaSe₂, though a real gap may also be wider."]}, "run_times": {"this_property": ["Drawing of randomly displaced supercells: 1 s on 4 vCPUs (AMD EPYC).", "r²SCAN single point, 56 runs (spin-polarised): from 14 s (24 atoms, 36 k-points) to 1.8 min (40 atoms, 48 k-points) on 16 vCPUs, summing to 35 min.", "PBEsol+U single point, 14 runs (8 atoms, spin-polarised): from 2 s (80 k-points, light settings) to 17 s (640 k-points) on 4 vCPUs (Intel Xeon), summing to 1.7 min.", "PBEsol+U search for the lowest filling of the orbitals, 2 runs (8 atoms, 32 k-points, spin-polarised, light settings): 2 s each on 4 vCPUs (Intel Xeon).", "PBEsol+U relaxation (8 atoms, 240 k-points, spin-polarised, 7 steps): 54 s on 4 vCPUs (Intel Xeon).", "PBEsol+U single point with band energies (8 atoms, 540 k-points, bands at 301 k-points, spin-polarised): 7 s on 16 vCPUs (Intel Xeon).", "PBEsol+U single point with band energies, 3 runs (8 atoms, 540 k-points, spin-polarised): from 12 s (bands at 28 k-points) to 12 s (bands at 10 k-points) on 4 vCPUs (Intel Xeon), summing to 36 s.", "PBEsol+U DFPT permittivity and Born charges with their ground state (8 atoms, 540 k-points, 6,048-point k-mesh for the field's response in a reduced basis, spin-polarised): 14 min on 32 vCPUs (Intel Xeon).", "phono3py and FourPhonon, phonon Boltzmann transport with three-phonon scattering and randomly sampled four-phonon processes, after a fit of force constants to given forces (2 atoms, 9,261 three-phonon q-points): 87 s on 16 vCPUs (Intel Xeon).", "Together these used 17 vCPU-hours."]}}